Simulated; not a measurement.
{"formula": "Li2AgNpO6", "space_group": "C2/m", "property": "Bader charges", "method": {"name": "r²SCAN, with Bader's analysis of the density", "program": "our DFT code", "known_error": "In our tests on over 100 crystals, our DFT code's and VASP's mean charges of an element differed by 0.01 e in the median, and by about 0.3 e at most, in perchlorates, where our DFT code's match a calculation with all the electrons."}, "notes": ["Sites are numbered by element in the order of the structure's list, and are given only where an element's atoms differ by 0.05 e or more.", "A Bader charge is not an oxidation state: in a salt it's usually smaller, and in an alloy it also counts how the atoms share the space.", "Our own script averages the atoms' charges, and gives any maximum of the density on a bond between two like atoms of a non-metal or metalloid to those atoms.", "The values leave out spin–orbit coupling.", "The remaining notes are on the crystal's structure and ground state.", "Where empty 5f levels set the gap, that in r²SCAN can be far narrower than a hybrid functional's, and we haven't tested it against measurement."], "caution": "Some of these results are doubtful; see the notes after them.", "structure": {"cell": {"a": 9.939, "b": 5.503, "c": 4.961, "beta": 113.62}, "sites": [["Li", "4i", 0.2574, 0, 0.8629], ["Ag", "2a", 0, 0, 0], ["Np", "2d", 0, 0.5, 0.5], ["O", "4i", 0.3264, 0, 0.5428], ["O", "8j", 0.0969, 0.2418, 0.8401]], "relaxed_in": "r²SCAN", "starting_structure": "a calculated one from the Alexandria database"}, "values": {"mean_charges_e": {"Li": 0.91, "Ag": 1.23, "Np": 2.96, "O": -1.0}, "charges_of_unlike_sites_e": {"O1": -0.92, "O2": -1.04}, "mean_basin_volumes_Å3": {"Li": 3.1, "Ag": 16.5, "Np": 13.4, "O": 14.7}}, "ground_state": {"method": "r²SCAN", "program": "our DFT code", "energy_above_hull_meV_per_atom": 72, "magnetic_order": "none"}, "run_times": {"this_property": ["Our DFT code, r²SCAN single point with Bader charges (10 atoms, 320 k-points): 44 s on 4 vCPUs (Intel Xeon)."]}}